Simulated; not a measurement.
{"formula": "C14H18F4I2N2S2", "space_group": "P-1", "property": "refractive index and optical absorption", "method": {"name": "r²SCAN+rVV10 by independent particles, moved to HSE06's gap, without excitons, local fields, phonons or spin–orbit coupling", "program": "dft", "known_error": "In our tests on three crystals of molecules or rare-gas atoms the refractive index was 6 to 9% too high, partly because their relaxed cells are denser than the measured ones."}, "notes": ["Local fields, which are strong in a molecule or a molecular ion, would lower the index most along its bonds, and can halve the birefringence. If p, d or f levels of I form a band edge, spin–orbit coupling mixes them, which can brighten a weak or forbidden transition, though not one that parity forbids, and can shrink the spread between polarisations.", "The onsets rest on HSE06's gap, which is too narrow in such crystals, and leave out excitons, which lower a real edge and so take back much of that error, or reverse it. In our two tests, that gap lay 0.3 and 0.4 eV above the measured edge of absorption.", "The remaining notes are on the crystal's structure and ground state.", "In a crystal of molecules, the gap in r²SCAN+rVV10 was typically 35 to 45% narrower than by G₀W₀ in our tests."], "values": {"refractive_index_at_long_wavelengths": 1.81, "electronic_permittivity": 3.27, "refractive_index_at_589_nm": 1.85, "refractive_index_at_589_nm_by_polarisation": {"at 42° from a": 1.68, "at 43° from b": 1.8, "at 48° from c": 2.05}, "birefringence_at_long_wavelengths": 0.314, "birefringence_at_589_nm": 0.365, "abbe_number": 26, "onset_of_direct_absorption_at_1_per_μm_eV": 4.31, "onset_above_band_gap_eV": 0.08, "onset_of_direct_absorption_at_10_per_μm_eV": 4.92, "direct_absorption_at_589_nm_per_μm": 0, "efficiency_of_an_ideal_solar_cell_0.5_μm_thick_by_direct_absorption_percent": 0.0}, "structure": {"cell": {"a": 5.131, "b": 6.005, "c": 15.119, "alpha": 100.48, "beta": 95.95, "gamma": 99.8}, "sites": [["C", "2i", 0.0199, 0.0087, 0.3495], ["C", "2i", 0.249, 0.9768, 0.2957], ["C", "2i", 0.2605, 0.4613, 0.3922], ["C", "2i", 0.314, 0.578, 0.943], ["C", "2i", 0.4067, 0.6966, 0.0311], ["C", "2i", 0.4118, 0.3803, 0.9131], ["C", "2i", 0.4647, 0.3856, 0.3334], ["H", "2i", 0.0534, 0.1469, 0.626], ["H", "2i", 0.0979, 0.5078, 0.3511], ["H", "2i", 0.1445, 0.9522, 0.6933], ["H", "2i", 0.1811, 0.8341, 0.2374], ["H", "2i", 0.3525, 0.6108, 0.4454], ["H", "2i", 0.3681, 0.6513, 0.6233], ["H", "2i", 0.4107, 0.933, 0.3392], ["H", "2i", 0.4771, 0.1517, 0.2182], ["H", "2i", 0.4569, 0.4739, 0.6994], ["N", "2i", 0.3429, 0.1848, 0.2614], ["S", "2i", 0.1196, 0.238, 0.4494], ["I", "2i", 0.037, 0.6939, 0.8563], ["F", "2i", 0.3171, 0.887, 0.0653], ["F", "2i", 0.3383, 0.2614, 0.8273]], "relaxed_in": "r²SCAN+rVV10", "starting_structure": "a measured one from the Crystallography Open Database"}, "ground_state": {"method": "r²SCAN+rVV10", "program": "dft", "energy_above_hull_meV_per_atom": 273, "magnetic_order": "none"}, "notes_on_the_results": {"notes": ["Every transition is moved up by 0.91 eV, which makes the least direct gap 4.31 eV, as in HSE06. The band gap in HSE06 is 4.23 eV, and without phonons nothing is absorbed between the two.", "The transition across r²SCAN+rVV10's least direct gap, at Γ, is weak: its Kane energy 2|p|²/m is 0.54 eV, as a mean over polarisations. The first transition at that point whose mean Kane energy is 1 eV or more lies 0.94 eV higher.", "Some polarisation reaches 1 per μm at 4.31 eV, and at 5.21 eV all of them do, a spread of 0.90 eV. The first polarisation lies at 35° from c and the last at 46° from b, 87° apart.", "Up to 11 eV, the mean ε₂, smoothed by 0.1 eV, has peaks of 4.6 at 5.3 eV, 3.2 at 6.1 eV, 2.9 at 8.1 eV and 4.2 at 9.2 eV.", "The remaining notes are on the crystal's structure and ground state.", "Its volume ends 5% smaller than in the measured structure from which it began. The calculation leaves out thermal and zero-point expansion."]}, "run_times": {"this_property": ["HSE06 single point with band energies (42 atoms, 12 k-points, bands at 9 k-points): 47 s on 16 vCPUs (Intel Xeon).", "r²SCAN+rVV10 single point with independent-particle optics (42 atoms, 50 k-points, 185 bands, k·p interpolation between the k-points): 78 s on 16 vCPUs (Intel Xeon).", "r²SCAN+rVV10 single point with independent-particle optics (42 atoms, 50 k-points, 1 k-point for the optics, 61 empty bands): 36 s on 16 vCPUs (Intel Xeon).", "Together these used 43 vCPU-minutes."]}}